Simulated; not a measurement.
{"series": "C in place of As at the dislocations of GaAs", "what_changes": "the dislocation", "about": "These values are gathered from the members' own records, and the series may have further members that aren't given here. A pair of members is compared in the methods that have both. The methods disagree on it if two put it in opposite orders, each by more than any stated margin, and it's otherwise too close to tell if one is within that margin. Signs are counted likewise. A percentage is null where the mean size is within the margin. Agreement between methods doesn't show that they're right.", "quantities": [{"quantity": "the binding energy at the best place found, with the Fermi level at mid-gap unless a note says otherwise, in eV (positive for attraction)", "methods_and_checks": ["Plane-wave PAW DFT, on periodic arrays of dislocations 1 to 4 nm apart. r²SCAN relaxed the structures, and the other methods are single points. This kind of calculation missed its small check against measurements. In Si, r²SCAN binds neutral O 44% and neutral B 90% more strongly than measured, and neutral Au 53% more weakly, though measurements average over sites. A weaker check of sites, mostly against images of nitride alloys, passed with 9 of 10: in eight cases in GaN, AlN and diamond (four from one experiment) r²SCAN puts the solute on the observed side of the core, as its size alone would, and in GaN it picks the dislocation that gathers more Al, but not the one that gathers more Mg. Binding energies in other hosts, and the charge levels, are unchecked."], "members": [{"member": "30° Shockley partial (As core)", "note": "Its charge is −1 at the core and −1 in the perfect crystal. Its record lists doubts.", "r²SCAN": 0.54, "HSE06": 0.55, "dielectric-dependent r²SCAN hybrid": 0.56}, {"member": "30° Shockley partial (Ga core)", "note": "Its charge is +1 at the core and −1 in the perfect crystal. Its record lists doubts."}, {"member": "90° Shockley partial (As core; double period)", "note": "Its charge is −1 at the core and −1 in the perfect crystal. Its record lists doubts.", "r²SCAN": 0.84, "HSE06": 0.86, "dielectric-dependent r²SCAN hybrid": 0.87}, {"member": "90° Shockley partial (Ga core; double period)", "note": "Its charge is +1 at the core and −1 in the perfect crystal. Its record lists doubts.", "r²SCAN": 0.29, "HSE06": 0.39, "dielectric-dependent r²SCAN hybrid": 0.33}, {"member": "Frank partial of vacancy type (As core)", "note": "Its charge is +1 at the core and −1 in the perfect crystal. Its Fermi level is 58% of the way up the gap. Its record lists doubts.", "r²SCAN": 0.69, "HSE06": 0.71, "dielectric-dependent r²SCAN hybrid": 0.66}, {"member": "Frank partial of vacancy type (Ga core)", "note": "Its charge is −1 at the core and −1 in the perfect crystal. Its record lists doubts.", "r²SCAN": 0.38, "HSE06": 0.39, "dielectric-dependent r²SCAN hybrid": 0.4}, {"member": "Lomer edge dislocation (As core)", "note": "Its charge is −1 at the core and −1 in the perfect crystal. Its Fermi level is 47% of the way up the gap. In r²SCAN the clean cell would itself take up charge at that Fermi level, so the neutral line isn't the true reference there. Its record lists other doubts.", "r²SCAN": 1.44, "HSE06": 1.47, "dielectric-dependent r²SCAN hybrid": 1.5}, {"member": "Lomer edge dislocation (Ga core)", "note": "Its charge is −1 at the core and −1 in the perfect crystal. Its Fermi level is 47% of the way up the gap. In r²SCAN the clean cell would itself take up charge at that Fermi level, so the neutral line isn't the true reference there. Its record lists other doubts."}, {"member": "perfect screw dislocation (glide set)", "note": "Its charge is −1 at the core and −1 in the perfect crystal.", "dielectric-dependent r²SCAN hybrid": 0.28}, {"member": "perfect 60° dislocation (As core)", "note": "Its charge is −1 at the core and −1 in the perfect crystal. Its record lists doubts.", "r²SCAN": 0.59, "HSE06": 0.58, "dielectric-dependent r²SCAN hybrid": 0.62}, {"member": "perfect 60° dislocation (Ga core)", "note": "Its charge is −1 at the core and −1 in the perfect crystal. Its record lists doubts.", "r²SCAN": 0.69, "HSE06": 0.71, "dielectric-dependent r²SCAN hybrid": 0.73}]}]}